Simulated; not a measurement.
{"formula": "NiRh2Se2", "space_group": "Ibam", "property": "band gap", "method": {"name": "HSE06, without phonons or spin–orbit coupling", "program": "dft", "known_error": "In our tests HSE06 closed several narrow gaps, of up to 0.3 eV, and an optical one of 0.75 eV. A zero can also be false where the real crystal has a lower symmetry."}, "notes": ["The calculation keeps the crystal's symmetry, so it could miss a gap that needs orbitals or charges to order, or atoms to pair."], "structure": {"cell": {"a": 6.013, "b": 10.298, "c": 4.861}, "sites": [["Ni", "4a", 0, 0, 0.25], ["Rh", "8j", 0.1249, 0.385, 0], ["Se", "8j", 0.2305, 0.1454, 0]], "relaxed_in": "r²SCAN", "starting_structure": "a calculated one from the Alexandria database"}, "values": {"band_gap_eV": 0.0}, "ground_state": {"method": "r²SCAN", "program": "dft", "energy_above_hull_meV_per_atom": 72, "band_gap_eV": 0.0, "magnetic_order": "none"}, "run_times": {"this_property": ["HSE06 single point with band energies (10 atoms, 135 k-points, bands at 11 k-points): 31 s on 16 vCPUs (AMD EPYC).", "HSE06 single point (10 atoms, 135 k-points): 33 s on 16 vCPUs (AMD EPYC).", "Together these used 17 vCPU-minutes."]}}